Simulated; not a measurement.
{"formula": "Ag(BF4)F", "space_group": "C2/c", "property": "band gap and magnetic moments under pressure", "method": {"name": "r²SCAN, from cells of slightly less and more volume with the shape and atoms relaxed, at 0 K", "program": "dft", "known_error": "In our tests of r²SCAN on nine mostly stiff crystals without moments, the gap's dE/d ln V was on average 1.0 eV from the measured one and its dE/dP 7 meV per GPa, though a soft crystal's error per GPa can be many times that, and those tests say nothing of a magnet's slopes."}, "notes": ["The remaining notes are on the crystal's structure and ground state.", "r²SCAN can choose the wrong magnetic order, or give one to a crystal that really has none."], "caution": "Some of these results are doubtful; see the notes after them.", "structure": {"cell": {"a": 7.702, "b": 7.239, "c": 7.702, "beta": 118.8}, "sites": [["Ag", "4c", 0.25, 0.25, 0], ["B", "4e", 0, 0.1799, 0.25], ["F", "4e", 0, 0.6832, 0.25], ["F", "8f", 0.0992, 0.298, 0.1794], ["F", "8f", 0.1361, 0.0719, 0.4045]], "relaxed_in": "r²SCAN", "starting_structure": "a calculated one from the Alexandria database"}, "values": {"gap_slope_with_pressure_meV_per_GPa": -4.9, "gap_slope_with_log_volume_eV": 0.1, "least_direct_gap_slope_with_log_volume_eV": 0.36, "log_moment_slope_with_log_volume": 0.36, "hydrostatic_bulk_modulus_GPa": 21.0}, "ground_state": {"method": "r²SCAN", "program": "dft", "energy_above_hull_meV_per_atom": 9, "band_gap_eV": 1.05, "magnetic_order": "antiferromagnetic"}, "notes_on_the_results": {"notes": ["With 2% less and more volume (steps of 0.02 in ln V), and the shape and atoms relaxed, in the same magnetic order, the pressure changes by +0.46 and −0.38 GPa, which is a bulk modulus of 21.0 GPa. Each 1% of volume changes a by 0.22%, b by 0.75% and c by 0.15%, and the angles too.", "The r²SCAN gap changes by −3 meV when squeezed and by +1 meV when stretched, so dE/d ln V is 0.10 eV and dE/dP is −4.9 meV per GPa. The two sides differ, so that slope is rough.", "The least direct gap changes by −8 meV when squeezed and by +6 meV when stretched, so its dE/d ln V is 0.36 eV and its dE/dP is −17.1 meV per GPa.", "The integral of the spin density's size, which is 0.10 μB per atom, changes by −0.87% when squeezed and by +0.59% when stretched, so d ln m/d ln V is 0.36.", "A slope of under 1 eV in the volume is within the method's error, so even its sign is unsure.", "The remaining notes are on the crystal's structure and ground state.", "The crystal lies 9 meV per atom above another structure of this formula, a measured one (COD 1509211) in space group P4/n.", "Without a U, the gap in r²SCAN of a compound with moments on an open d shell can be several times too narrow."]}, "run_times": {"this_property": ["r²SCAN relaxation in a fixed cell, 7 runs (14 atoms, 243 k-points, spin-polarised): from 20 s (2 steps) to 50 s (6 steps) on 16 vCPUs (AMD EPYC), summing to 4.9 min.", "r²SCAN single point with band energies, 3 runs (14 atoms, 243 k-points, bands at 74 k-points, spin-polarised): 12 to 25 s each on 16 vCPUs (AMD EPYC), summing to 58 s.", "Together these used 94 vCPU-minutes."]}}